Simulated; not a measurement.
{"formula": "InGeSe3", "space_group": "P-31m", "property": "surface energy and band edges", "of": {"face": "(1 0 -1 3)", "termination": "Se, with Se at 0.73 Å, Ge (out of GeSe) at 1.28 Å, Se (out of GeSe) at 1.46 Å, In at 1.68 Å, Se at 2.10 Å and Se at 2.83 Å beneath it as cut"}, "method": {"name": "r²SCAN+rVV10 on a slab, with HSE06 for the band edges that are marked so", "program": "dft", "known_error": "In our tests on ten faces, ionisation energies were on average 0.4 eV off in HSE06 and 0.8 in r²SCAN, and up to 1.1 and 1.7 too low (MgO), and seven faces' affinities 0.3 and 0.4 eV off on average, and up to 0.9 and 1.2; the surface energy is untested."}, "notes": ["Layers, chains or molecules can stay where the learned potential left them, with forces under the limit, so the outer atoms' moves are unsure.", "The cut isn't flat, but goes round some atoms.", "The cut breaks 3.3 In–Se (2.80 Å) bonds per nm², for the two new faces together.", "The slab is bare and stoichiometric. A learned potential (PET-OMat) chose its cut and starting positions, from which r²SCAN+rVV10 relaxed it, with its middle held. A reconstruction may have been missed."], "caution": "The crystal's structure or ground state is in some doubt; see the notes after the results.", "values": {"surface_energy_J_per_m2": 0.29, "ionisation_energy_eV": 5.99, "electron_affinity_eV": 4.96, "ionisation_energy_hse06_eV": 6.21, "electron_affinity_hse06_eV": 4.82, "gap_at_face_eV": 1.03, "tensile_surface_stress_averaged_over_directions_N_per_m": 0.2, "outer_atoms_move_out_from_slab_middle_A": {"Se": -0.08}}, "structure": {"cell": {"a": 6.6, "c": 6.79}, "sites": [["In", "2c", "1/3", "2/3", 0], ["Ge", "2e", 0, 0, 0.174], ["Se", "6k", 0.3459, 0, 0.2621]], "relaxed_in": "r²SCAN+rVV10", "starting_structure": "a calculated one, made by putting other elements into a structure from the Materials Project or the Crystallography Open Database and relaxing it with the learned potential PET-OMat", "slab": {"atoms": 80, "thickness_A": 16.8, "surface_cell": {"a": 6.6, "b": 18.74, "gamma": 79.9}}}, "ground_state": {"method": "r²SCAN+rVV10", "program": "dft", "energy_above_hull_meV_per_atom": 0, "magnetic_order": "none"}, "notes_on_the_results": {"notes": ["The remaining notes are on the crystal's structure and ground state.", "At its size, the gap in r²SCAN+rVV10 is typically 20 to 40% too narrow, by our tests, and can be under half the real one."]}, "run_times": {"this_property": ["The learned potential PET-OMat, first guess at the structure, which DFT may not use (10 atoms): 10 s on 4 vCPUs (Intel Xeon).", "The learned potential PET-OMat, screening and relaxations of candidate slabs, 3 runs (at most 128 atoms): from 63 s (1 face) to 3.8 min (13 faces) on 16 vCPUs (AMD EPYC), summing to 6.3 min.", "r²SCAN+rVV10 relaxation in a fixed cell, 6 runs (cell with vacuum): from 8 s (20 atoms, 9 k-points, 2 steps) to 65 s (80 atoms, 3 k-points, 4 steps) on 16 vCPUs (AMD EPYC), summing to 3.6 min.", "r²SCAN+rVV10 single point, 6 runs: from 9 s (10 atoms, 4×4×4 k-mesh) to 26 s (30 atoms, 16 k-points, cell with vacuum) on 4 vCPUs (AMD EPYC), summing to 1.7 min.", "r²SCAN+rVV10 single point, 6 runs (cell with vacuum): from 11 s (40 atoms, 2 k-points) to 83 s (80 atoms, 8 k-points) on 16 vCPUs, summing to 3.9 min.", "r²SCAN+rVV10 single point with band energies, 3 runs (cell with vacuum): from 13 s (30 atoms, 16 k-points, bands at 7 k-points) to 2.1 min (80 atoms, 8 k-points, bands at 11 k-points) on 16 vCPUs (AMD EPYC), summing to 4.2 min.", "r²SCAN+rVV10 single point with band energies, 2 runs (10 atoms, bands at 1 k-point): 7 s (4×4×4 k-mesh) and 7 s (48 k-points) on 4 vCPUs (AMD EPYC).", "HSE06 single point with band energies (10 atoms, 4×4×4 k-mesh, bands at 1 k-point): 28 s on 16 vCPUs (Intel Xeon 6975P-C).", "HSE06 single point (20 atoms, 4 k-points, cell with vacuum): 42 s on 16 vCPUs (AMD EPYC).", "HSE06 single point, 2 runs (2 k-points, cell with vacuum): 6.3 min (40 atoms) and 44 min (50 atoms) on 32 vCPUs (AMD EPYC).", "Together these used 32 vCPU-hours.", "These runs were for 3 cuts of its faces together."]}}